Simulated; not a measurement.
{"formula": "Pr3AsS5Cl2", "space_group": "Cc", "property": "surface energy and band edges", "of": {"face": "(1 1 0)", "terminations": ["S, with As at 0.25 Å and Cl at 1.07 Å beneath it as cut", "Cl, with Cl at 0.87 Å beneath it as cut"]}, "method": {"name": "r²SCAN on a slab", "program": "our DFT code"}, "notes": ["The cut isn't flat, but goes round some atoms.", "The slab's two sides differ, so its energy and stress are their means, and any pair of numbers is in the order of the terminations.", "The slab is bare and stoichiometric. A learned potential (PET-OMat) chose its cut.", "The remaining notes are on the crystal's structure and ground state.", "Pr is calculated as trivalent, with its 4f electrons held in the core, so their moment and levels are left out. Its PAW file is pslibrary's, regenerated with an added f projector that was set by agreement with VASP.", "The gap in r²SCAN is usually too narrow, but the 4f levels that are left out, above all Pr's and Tb's, can really lie inside a wide gap, and make the real one narrower still."], "caution": "Some of these results are doubtful; see the notes after them.", "values": {"mean_surface_energy_J_per_m2": null, "ionisation_energy_eV": null, "electron_affinity_eV": null}, "structure": {"cell": {"a": 22.158, "b": 6.982, "c": 7.1, "beta": 98.95}, "sites": [["Pr", "4a", 0, 0.2025, 0], ["Pr", "4a", 0.1533, 0.208, 0.6494], ["Pr", "4a", 0.2997, 0.2105, 0.1339], ["As", "4a", 0.4536, 0.1902, 0.9435], ["S", "4a", 0.0304, 0.4235, 0.6646], ["S", "4a", 0.0736, 0.0546, 0.3287], ["S", "4a", 0.2295, 0.0553, 0.3947], ["S", "4a", 0.3864, 0.0499, 0.4705], ["S", "4a", 0.4187, 0.4164, 0.1294], ["Cl", "4a", 0.1606, 0.3925, 0.0153], ["Cl", "4a", 0.2845, 0.3993, 0.7682]], "relaxed_in": "r²SCAN", "starting_structure": "a calculated one from the Materials Project", "slab": {"atoms": 66, "thickness_A": 20.0, "surface_cell": {"a": 7.1, "b": 11.62, "gamma": 98.5}}}, "ground_state": {"method": "r²SCAN", "program": "our DFT code", "energy_above_hull_meV_per_atom": 0, "magnetic_order_without_4f_moments": "none"}, "notes_on_the_results": {"notes": ["As cut, the slab has an electric field inside, from a polar cut or from charge that passes between its sides, and it wasn't relaxed. Another termination of this face needn't have one. Such a field tilts a slab's levels, and makes its energy depend on its thickness. So its figures are unreliable, and none is given as a value.", "The cut breaks 4.9 Pr–Cl (2.92 to 2.96 Å), 4.9 Pr–S (2.90 to 3.03 Å) and 1.2 As–S (2.27 Å) bonds per nm², besides 2.5 Pr–As (3.56 Å) contacts, for the two new faces together."], "on_the_method": {"known_error": "None applies, since it gives no value."}}, "run_times": {"this_property": ["The learned potential PET-OMat, first guess at the structure, which DFT may not use (22 atoms): 10 s on 4 vCPUs (Intel Xeon).", "The learned potential PET-OMat, screening and relaxations of candidate slabs, 6 runs (at most 128 atoms): from 71 s (1 face) to 7.3 min (14 faces) on 16 vCPUs (AMD EPYC), summing to 17 min.", "Our DFT code, r²SCAN single point, 29 runs: from 22 s (44 atoms, 16 k-points) to 9.1 min (132 atoms, 20 k-points, cell with vacuum) on 16 vCPUs (AMD EPYC), summing to 54 min.", "Our DFT code, r²SCAN single point, 6 runs (22 atoms): from 23 s to 34 s (both of those: 24 k-points) on 4 vCPUs (AMD EPYC), summing to 2.8 min.", "Our DFT code, r²SCAN relaxation in a fixed cell, 4 runs (3 k-points, cell with vacuum): from 57 s (66 atoms, 6 steps) to 2.0 min (110 atoms, 9 steps) on 16 vCPUs (AMD EPYC), summing to 5.8 min.", "Our DFT code, r²SCAN single point with band energies, 2 runs (110 atoms, 3 k-points, bands at 11 k-points, cell with vacuum): 2.7 to 3.0 min each on 16 vCPUs (AMD EPYC).", "Our DFT code, r²SCAN single point with band energies, 2 runs (22 atoms, bands at 1 k-point): 19 s (15 k-points) and 21 s (25 k-points) on 4 vCPUs (AMD EPYC).", "Our DFT code, HSE06 single point with band energies (22 atoms, 25 k-points, bands at 3 k-points): 4.2 min on 32 vCPUs (AMD EPYC).", "Our DFT code, HSE06 single point, 2 runs (66 atoms, 2 k-points, cell with vacuum): 11 to 14 min each on 32 vCPUs (AMD EPYC).", "Together these used 38 vCPU-hours.", "These runs were for 12 cuts of its faces together."]}}